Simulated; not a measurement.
{"formula": "Ag4SiTe5", "space_group": "I4", "property": "Bader charges", "method": {"name": "r²SCAN+rVV10, with Bader's analysis of the density", "program": "our DFT code", "known_error": "In our tests on over 100 crystals, our DFT code's and VASP's mean charges of an element differed by 0.01 e in the median, and by about 0.3 e at most, in perchlorates, where our DFT code's match a calculation with all the electrons."}, "notes": ["A Bader charge is not an oxidation state: in a salt it's usually smaller, and in an alloy it also counts how the atoms share the space.", "Our own script averages the atoms' charges, and gives any maximum of the density on a bond between two like atoms of a non-metal or metalloid to those atoms.", "Electrons between the atoms, as in an electride, count as an atom's unless the density has a maximum there.", "The values leave out spin–orbit coupling."], "values": {"mean_charges_e": {"Ag": 0.19, "Si": 0.65, "Te": -0.28}, "mean_basin_volumes_Å3": {"Ag": 20.0, "Si": 15.3, "Te": 29.9}}, "structure": {"cell": {"a": 9.194, "c": 5.798}, "sites": [["Ag", "8c", 0.1077, 0.2913, 0], ["Si", "2a", 0, 0, 0.4578], ["Te", "2a", 0, 0, 0.0127], ["Te", "8c", 0.0765, 0.2846, 0.5021]], "relaxed_in": "r²SCAN+rVV10", "starting_structure": "a calculated one from the Alexandria database"}, "ground_state": {"method": "r²SCAN+rVV10", "program": "our DFT code", "energy_above_hull_meV_per_atom": 59, "magnetic_order": "none"}, "run_times": {"this_property": ["Our DFT code, r²SCAN+rVV10 single point with Bader charges (10 atoms, 360 k-points): 26 s on 16 vCPUs (Intel Xeon)."]}}